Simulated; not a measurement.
{"series": "Permittivity and gap: perovskite SrTiO₃ with 4 M for Sr and 4 Al for Ti in 8 formula units, with its cations in a quasi-random order, stress-free", "what_changes": "M", "about": "These values are gathered from the members' own records, and the series may have further members that aren't given here. A pair of members is compared in the methods that have both. The methods disagree on it if two put it in opposite orders, each by more than any stated margin, and it's otherwise too close to tell if one is within that margin. Signs are counted likewise. A percentage is null where the mean size is within the margin. Agreement between methods doesn't show that they're right.", "quantities": [{"quantity": "1000 over the mean static permittivity", "methods_and_checks": ["DFT in VASP at 0 K, in small ordered cells, from structures that the learned potential PET-MAD proposed. Each functional has its own relaxations. A ferroelectric cell's permittivity is that of one frozen domain. So a dopant or strain that makes it more polar can lower it here, and yet raise it at room temperature, by bringing the Curie point nearer. No such permittivity has a check against measurements. Of the checks against measurements that bear on such cells, r²SCAN+rVV10 passed 2 and missed 3, as the members' records say. It missed the check of changes with doping and alloying. A doped cell is one arrangement in one shape of cell, either of which can decide the sign of a change. Undoped SrTiO₃ is slightly ferroelectric here in r²SCAN+rVV10 and PBEsol, but not in the LDA, so a change that undoes this can raise its permittivity. The real crystal isn't polar even when cold, because of its ions' quantum motion, which is left out here."], "members": [{"member": "La", "note": "As the cell repeats, its added La and Al atoms form an endless network of sites under 4 Å apart. By formal charges, its ions' shifts give a polarisation in µC/cm² of 1.2 in r²SCAN+rVV10, 1.4 in PBEsol and 1.4 in the LDA.", "r²SCAN+rVV10": 23.3, "PBEsol": 21.0, "LDA": 24.4}, {"member": "Nd", "note": "As the cell repeats, its added Nd and Al atoms form an endless network of sites under 4 Å apart. By formal charges, its ions' shifts give a polarisation in µC/cm² of 1 in r²SCAN+rVV10, 1.2 in PBEsol and 1.1 in the LDA.", "r²SCAN+rVV10": 24.2, "PBEsol": 22.0, "LDA": 25.6}, {"member": "Y", "note": "As the cell repeats, its added Y and Al atoms form an endless network of sites under 4 Å apart. By formal charges, its ions' shifts give a polarisation in µC/cm² of 2.9 in r²SCAN+rVV10, 1.9 in PBEsol and 1.9 in the LDA. Its own record lists a doubt.", "r²SCAN+rVV10": 21.9, "PBEsol": 20.6, "LDA": 25.3}], "agreement": {"margin": 0.4, "all methods": {"on_each_member's_sign": {"agree": 3, "disagree": 0}, "on_each_pair's_order": {"agree": 1, "disagree": 1, "too_close_to_tell": 1}}, "PBEsol against r²SCAN+rVV10": {"on_each_member's_sign": {"agree": 3, "disagree": 0}, "on_each_pair's_order": {"agree": 2, "disagree": 0, "too_close_to_tell": 1}, "mean_difference": -1.93, "mean_absolute_difference_as_percent_of_the_mean_size": 8.4, "mean_absolute_difference_in_changes_between_members_as_percent_of_their_mean_size": 43.5}, "LDA against r²SCAN+rVV10": {"on_each_member's_sign": {"agree": 3, "disagree": 0}, "on_each_pair's_order": {"agree": 1, "disagree": 1, "too_close_to_tell": 1}, "mean_difference": 1.97, "mean_absolute_difference_as_percent_of_the_mean_size": 8.5, "mean_absolute_difference_in_changes_between_members_as_percent_of_their_mean_size": 100.0}}}, {"quantity": "the permittivity between fields of ±1 MV/cm along the most polarisable axis", "methods_and_checks": ["DFT in VASP at 0 K, in small ordered cells, from structures that the learned potential PET-MAD proposed. Each functional has its own relaxations. Of the checks against measurements that bear on such cells, r²SCAN+rVV10 passed none and missed 1, as the members' records say. A doped cell is one arrangement in one shape of cell, either of which can decide the sign of a change."], "members": [{"member": "La", "note": "As the cell repeats, its added La and Al atoms form an endless network of sites under 4 Å apart.", "r²SCAN+rVV10": 42.9, "PBEsol": 47.1, "LDA": 40.9}, {"member": "Nd", "note": "As the cell repeats, its added Nd and Al atoms form an endless network of sites under 4 Å apart.", "r²SCAN+rVV10": 41.2, "PBEsol": 44.8, "LDA": 38.4}, {"member": "Y", "note": "As the cell repeats, its added Y and Al atoms form an endless network of sites under 4 Å apart. Its own record lists a doubt.", "r²SCAN+rVV10": 49.0, "PBEsol": 51.2, "LDA": 41.3}], "agreement": {"margin": 1.2, "all methods": {"on_each_member's_sign": {"agree": 3, "disagree": 0}, "on_each_pair's_order": {"agree": 2, "disagree": 0, "too_close_to_tell": 1}}, "PBEsol against r²SCAN+rVV10": {"on_each_member's_sign": {"agree": 3, "disagree": 0}, "on_each_pair's_order": {"agree": 3, "disagree": 0}, "mean_difference": 3.33, "mean_absolute_difference_as_percent_of_the_mean_size": 7.5, "mean_absolute_difference_in_changes_between_members_as_percent_of_their_mean_size": 25.6}, "LDA against r²SCAN+rVV10": {"on_each_member's_sign": {"agree": 3, "disagree": 0}, "on_each_pair's_order": {"agree": 2, "disagree": 0, "too_close_to_tell": 1}, "mean_difference": -4.17, "mean_absolute_difference_as_percent_of_the_mean_size": 9.4, "mean_absolute_difference_in_changes_between_members_as_percent_of_their_mean_size": 73.1}}}, {"quantity": "the gap, in eV", "methods_and_checks": ["DFT in VASP at 0 K, in small ordered cells, from structures that the learned potential PET-MAD proposed. Each functional has its own relaxations, but for the hybrids and any G₀W₀, which are on the r²SCAN+rVV10 structures. Of the checks against measurements that bear on such cells, HSE06 passed 1 and missed none, as the members' records say. A doped cell is one arrangement in one shape of cell, either of which can decide the sign of a change."], "members": [{"member": "La", "note": "As the cell repeats, its added La and Al atoms form an endless network of sites under 4 Å apart.", "r²SCAN+rVV10": 2.73, "PBEsol": 2.41, "LDA": 2.41, "HSE06": 3.91, "dielectric-dependent hybrid": 4.09}, {"member": "Nd", "note": "As the cell repeats, its added Nd and Al atoms form an endless network of sites under 4 Å apart.", "r²SCAN+rVV10": 2.85, "PBEsol": 2.53, "LDA": 2.53, "HSE06": 4.03, "dielectric-dependent hybrid": 4.23}, {"member": "Y", "note": "As the cell repeats, its added Y and Al atoms form an endless network of sites under 4 Å apart. Its own record lists a doubt.", "r²SCAN+rVV10": 2.95, "PBEsol": 2.6, "LDA": 2.61, "HSE06": 4.16, "dielectric-dependent hybrid": 4.39}], "agreement": {"margin": 0.02, "all methods": {"on_each_member's_sign": {"agree": 3, "disagree": 0}, "on_each_pair's_order": {"agree": 3, "disagree": 0}}, "PBEsol against r²SCAN+rVV10": {"on_each_member's_sign": {"agree": 3, "disagree": 0}, "on_each_pair's_order": {"agree": 3, "disagree": 0}, "mean_difference": -0.33, "mean_absolute_difference_as_percent_of_the_mean_size": 11.6, "mean_absolute_difference_in_changes_between_members_as_percent_of_their_mean_size": 13.6}, "LDA against r²SCAN+rVV10": {"on_each_member's_sign": {"agree": 3, "disagree": 0}, "on_each_pair's_order": {"agree": 3, "disagree": 0}, "mean_difference": -0.327, "mean_absolute_difference_as_percent_of_the_mean_size": 11.5, "mean_absolute_difference_in_changes_between_members_as_percent_of_their_mean_size": 9.1}, "HSE06 against r²SCAN+rVV10": {"on_each_member's_sign": {"agree": 3, "disagree": 0}, "on_each_pair's_order": {"agree": 3, "disagree": 0}, "mean_difference": 1.19, "mean_absolute_difference_as_percent_of_the_mean_size": 41.9, "mean_absolute_difference_in_changes_between_members_as_percent_of_their_mean_size": 13.6}, "dielectric-dependent hybrid against r²SCAN+rVV10": {"on_each_member's_sign": {"agree": 3, "disagree": 0}, "on_each_pair's_order": {"agree": 3, "disagree": 0}, "mean_difference": 1.39, "mean_absolute_difference_as_percent_of_the_mean_size": 49.0, "mean_absolute_difference_in_changes_between_members_as_percent_of_their_mean_size": 36.4}}}]}